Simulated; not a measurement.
{"formula": "Ba2GaTaO6", "space_group": "Fm-3m", "property": "spin–orbit splittings at the band edges", "method": {"name": "r²SCAN with spin–orbit coupling", "program": "dft", "known_error": "In our tests on 11 semiconductors with no atom heavier than tellurium, r²SCAN's split-off energies were typically 5% under the measured ones (in Carrier and Wei, arXiv:cond-mat/0403409), while its gaps are usually too narrow, and its spin splittings have had only one test against measurement (Sakano et al., arXiv:1205.3005)."}, "notes": ["The bands, and so the gap, were made self-consistent with spin–orbit coupling, with no atom moved.", "The crystal has an inversion, which with time reversal keeps every level twofold, so no band's spins are split.", "The remaining notes are on the crystal's structure and ground state.", "In a wide-gap oxide of Ti, V, Nb, Ta, Mo or W, the gap in r²SCAN is typically 0 to 15% below the measured edge of absorption, by our tests.", "With spin–orbit coupling a gap in r²SCAN is usually too narrow, so it needn't be nearer the real one than the gap without."], "structure": {"cell": {"a": 8.062}, "sites": [["Ba", "8c", 0.25, 0.25, 0.25], ["Ga", "4a", 0, 0, 0], ["Ta", "4b", 0.5, 0.5, 0.5], ["O", "24e", 0.2518, 0, 0]], "relaxed_in": "r²SCAN", "starting_structure": "a calculated one from the Alexandria database"}, "values": {"r²SCAN_gap_without_the_coupling_eV": 4.46, "r²SCAN_gap_with_the_coupling_eV": 4.35, "valence_top_at": "Γ", "conduction_bottom_at": "Γ", "valence_spin_splitting_meV": 0, "valence_spin_splitting_coefficient_α_eV_Å": 0, "conduction_split_off_energy_eV": 0.34, "conduction_spin_splitting_meV": 0, "conduction_spin_splitting_coefficient_α_eV_Å": 0}, "ground_state": {"method": "r²SCAN", "program": "dft", "energy_above_hull_meV_per_atom": 0, "magnetic_order": "none"}, "notes_on_the_results": {"notes": ["Without the coupling, the valence edge at Γ is a threefold level. With it, the second pair of levels there lies under 1 meV lower than the first, and the third 18 meV lower. The closest fit to one threefold level has a split-off energy of 18 meV. That doesn't count as a value, since without the coupling another level lies only 277 meV beyond it, and may be among those pairs.", "Without the coupling, the conduction edge at Γ is a threefold level. With it, the edge there is fourfold, counting spins, and a twofold level lies 338 meV higher, which is the split-off energy."]}, "run_times": {"this_property": ["r²SCAN+SOC single point with band energies (10 atoms, 4×4×4 k-mesh, with a search for the band edges over many further k-points): 10 s on 16 vCPUs (AMD EPYC)."]}}